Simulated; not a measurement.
{"material": "amorphous SiO₂/largely crystalline HfO₂ with an oxide layer of 50% Lu and 50% Mg", "family": "dipole layers between amorphous silica and largely crystalline hafnia", "design": {"dopant": "Mg", "codopant": "Lu", "share": 50}, "added_cations_1e14_per_cm2": {"Lu": 3.63, "Mg": 3.63}, "method": "Learned potentials made this structure. NEP89 quenched the two films, and PET-MAD relaxed them, and then, with every mass set to 25 u, melted the middle of the stack at 5000 K, held it at 3200 K for 4.5 ps, cooled it to 1400 K in 9 ps and then to 100 K, and relaxed it. r²SCAN at 500 eV (PAW, Γ point, dipole correction) then relaxed it for up to 12 steps, towards 0.12 eV/Å. Atoms tagged 0 stayed where the potentials put them, and those tagged 2 moved as one body. The undoped stacks' and crystalline oxides' values were calculated beforehand in the DFT code, with the same PAW files. A threshold shift is the vacuum step of a blank, which is the same stack with a layer of HfO₂, less this stack's.", "check_against_measurements": "This method missed its check: for six elements, differences between mean shifts were 0.32 V off, where 0.25 was allowed and predicting no change gives 0.44. That supports a large change's direction, and not its size. The other quantities are unchecked. No measured shift was compared for Lu.", "limits": "There is no silicon channel, gate metal or fixed charge, and the layer was put at the interface by hand. The potentials have no explicit long-range electrostatics. PET-MAD's energies favour large dipoles more than r²SCAN's do, so it probably exaggerates differences between layers. The slab's free faces can set its gap. The melt's height is fixed by an assumed volume for each oxide, which the added thickness mostly repeats.", "note": "This is one small glass. Its step scatters from glass to glass by 0.6 to 1.2 V, depending on the layer, so only the mean of many is a prediction. A state's shares are as the DFT code divides it among the atoms, and another division would give other shares.", "zero_of_the_shifts": "The blank only adds HfO₂ to HfO₂, which should shift nothing, yet its vacuum step lies 0.26 ± 0.05 V from that of the stack with no layer, for an unknown cause. So the zero of these shifts is unsure by about that much, and those from the blank were mostly more negative than the measured ones.", "threshold_shift_of_all_cells_V": {"mean": -0.289, "standard_error": 0.077, "cells": 128, "mean_from_the_stack_with_no_layer": -0.025}, "r2SCAN": {"vacuum_step_hafnia_less_silica_eV": -2.676, "slab_gap_eV": 3.358, "highest_filled_state_shares": {"Si": 0.04, "O": 0.94, "Hf": 0.0, "Lu": 0.0, "Mg": 0.02}, "lowest_empty_state_shares": {"Si": 0.02, "O": 0.49, "Hf": 0.34, "Lu": 0.12, "Mg": 0.03}, "threshold_shift_V": 0.982, "largest_force_left_eV_per_angstrom": 0.105, "dopants": {"Lu": {"effective_coordination_number": 4.96, "oxygen_bond_angstrom": 2.202, "share_of_its_oxygens_on_Si": 0.71, "share_of_its_oxygens_on_Hf": 0.29}, "Mg": {"effective_coordination_number": 3.92, "oxygen_bond_angstrom": 1.983, "share_of_its_oxygens_on_Si": 0.62, "share_of_its_oxygens_on_Hf": 0.5}}, "Si_O_Si_bridges": 38, "oxygens_on_one_Si": 21, "O_O_bonds": 0}, "structure_from_the_learned_potentials": {"cell_angstrom": [10.5, 10.5, 29.0], "elements": "Si O O O O O Si O O O O O Si Si O Si O O O Si O O O Si O Si Si Si O O Si Si O Si Si Si O O O Si Si O Si O O Si O O O O O Si O Si O O O O Si O Si O Si O O O O O O O O O O O O O O O Hf Hf O O O O O Hf Hf Hf Hf O O O O O O O Hf O Hf Hf O Hf O Hf Hf O O O O O Hf O O O O O O Hf O O O Hf O O Hf Hf O Hf O O Hf O Hf Hf O Hf O O O O O O Hf Hf Lu O Mg Lu Lu O O Mg O O Lu O Mg O O O Mg O", "tags": "110111110011111110000100100001110110001000001000001010101010001011100111111222121221212111212211212222212221112112122112121111122212212211122211111111111111111111", "positions_angstrom": [[4.684, 9.055, 16.038], [1.67, 5.972, 13.052], [5.498, 1.942, 7.976], [3.251, 5.601, 16.034], [1.347, 0.836, 14.788], [3.593, 7.74, 10.286], [2.515, 6.77, 9.594], [10.444, 5.637, 15.648], [8.62, 5.064, 6.877], [3.021, 6.167, 8.183], [10.201, 1.976, 10.385], [7.875, 6.238, 12.386], [4.917, 8.513, 10.798], [7.325, 7.87, 12.233], [10.024, 1.56, 12.893], [2.438, 2.054, 14.859], [4.601, 9.84, 11.652], [2.45, 4.68, 5.974], [6.457, 4.384, 8.206], [3.416, 8.642, 6.438], [3.221, 0.674, 7.616], [8.243, 5.811, 9.474], [1.993, 8.897, 7.234], [6.089, 3.212, 7.154], [7.829, 5.97, 15.472], [8.752, 9.887, 7.499], [2.376, 6.126, 6.668], [6.188, 8.374, 7.989], [5.011, 3.895, 6.151], [3.765, 1.628, 10.059], [1.085, 5.298, 11.685], [0.566, 0.366, 13.327], [9.232, 0.253, 6.199], [8.725, 6.416, 10.882], [9.133, 6.531, 16.237], [0.744, 7.982, 7.76], [3.233, 3.182, 7.969], [9.786, 8.64, 7.671], [1.125, 7.582, 9.294], [7.53, 5.58, 7.993], [8.826, 3.444, 6.778], [0.48, 1.343, 7.817], [0.002, 1.269, 6.257], [3.533, 9.895, 5.407], [2.203, 5.515, 10.562], [3.462, 3.5, 6.37], [7.404, 2.807, 6.307], [4.726, 8.61, 7.371], [8.807, 0.345, 8.818], [3.287, 2.171, 5.463], [5.775, 7.559, 11.816], [3.953, 1.818, 8.518], [10.057, 9.895, 14.164], [2.821, 0.724, 6.01], [0.76, 3.739, 11.975], [9.991, 2.781, 5.85], [5.754, 4.279, 14.966], [9.069, 2.975, 8.32], [7.706, 5.405, 18.787], [6.768, 6.92, 7.571], [9.789, 1.638, 8.877], [0.836, 6.633, 6.83], [9.93, 2.788, 11.762], [7.237, 9.408, 7.325], [4.9, 10.234, 14.961], [3.767, 2.193, 19.733], [7.222, 3.926, 18.23], [3.229, 7.18, 5.757], [1.272, 0.677, 5.496], [8.372, 8.017, 10.951], [7.366, 9.074, 13.259], [5.956, 8.692, 9.553], [9.652, 3.026, 17.722], [1.71, 3.6, 17.933], [9.025, 1.815, 19.929], [10.152, 5.284, 23.543], [2.095, 5.29, 23.583], [7.663, 3.542, 21.775], [2.491, 1.7, 18.236], [0.947, 0.034, 23.163], [6.723, 6.595, 17.951], [10.19, 3.534, 21.586], [2.096, 8.784, 23.583], [5.617, 9.417, 17.389], [4.897, 5.296, 23.524], [7.951, 1.912, 17.993], [3.528, 8.789, 22.048], [0.071, 3.452, 19.475], [1.758, 5.327, 14.864], [1.065, 5.282, 19.683], [4.898, 1.795, 23.526], [1.38, 7.044, 17.865], [10.189, 7.036, 21.587], [4.938, 7.041, 21.566], [9.086, 8.596, 19.74], [5.2, 7.577, 15.538], [8.78, 5.292, 22.071], [4.612, 4.379, 17.754], [8.78, 1.792, 22.07], [0.948, 7.037, 23.165], [7.665, 7.044, 21.775], [6.188, 0.044, 23.158], [4.897, 8.793, 23.522], [10.228, 10.435, 19.413], [0.949, 3.536, 23.165], [2.409, 0.036, 21.765], [4.937, 3.539, 21.57], [3.242, 1.956, 16.268], [9.095, 6.081, 17.846], [6.451, 5.38, 19.989], [6.19, 3.543, 23.158], [8.956, 5.23, 19.939], [1.079, 8.772, 19.706], [7.337, 5.294, 23.587], [3.575, 0.034, 18.347], [2.412, 3.539, 21.768], [10.152, 8.792, 23.542], [10.458, 7.009, 19.446], [6.229, 1.66, 19.121], [2.099, 1.785, 23.582], [6.452, 8.795, 19.684], [6.19, 7.044, 23.155], [3.83, 5.265, 19.956], [7.136, 1.471, 16.233], [2.614, 8.7, 18.36], [2.69, 5.382, 18.262], [8.758, 0.027, 17.992], [3.529, 1.788, 22.051], [7.34, 1.795, 23.593], [7.662, 0.045, 21.776], [5.353, 3.628, 19.467], [7.337, 8.795, 23.588], [3.528, 5.291, 22.05], [5.258, 10.369, 19.394], [2.409, 7.039, 21.763], [8.78, 8.794, 22.069], [3.885, 8.711, 19.977], [1.03, 1.662, 19.63], [3.985, 7.071, 18.066], [4.936, 0.042, 21.569], [10.157, 1.786, 23.539], [10.188, 0.032, 21.584], [5.337, 7.105, 19.558], [5.421, 5.753, 16.285], [8.3, 1.048, 14.391], [6.509, 1.457, 13.508], [7.689, 8.796, 18.056], [5.314, 2.009, 15.141], [0.71, 9.376, 15.905], [3.492, 2.056, 13.667], [1.644, 10.499, 12.275], [10.177, 3.583, 15.988], [8.819, 3.066, 14.803], [2.979, 8.918, 16.273], [7.635, 4.447, 13.788], [8.588, 3.586, 12.017], [5.737, 10.138, 13.204], [10.231, 6.033, 11.226], [1.438, 3.387, 14.955], [1.069, 10.417, 17.708], [3.277, 0.835, 11.675], [9.471, 8.109, 16.352]]}, "structure_after_r2SCAN": {"cell_angstrom": [10.5, 10.5, 29.0], "elements": "Si O O O O O Si O O O O O Si Si O Si O O O Si O O O Si O Si Si Si O O Si Si O Si Si Si O O O Si Si O Si O O Si O O O O O Si O Si O O O O Si O Si O Si O O O O O O O O O O O O O O O Hf Hf O O O O O Hf Hf Hf Hf O O O O O O O Hf O Hf Hf O Hf O Hf Hf O O O O O Hf O O O O O O Hf O O O Hf O O Hf Hf O Hf O O Hf O Hf Hf O Hf O O O O O O Hf Hf Lu O Mg Lu Lu O O Mg O O Lu O Mg O O O Mg O", "tags": "110111110011111110000100100001110110001000001000001010101010001011100111111222121221212111212211212222212221112112122112121111122212212211122211111111111111111111", "positions_angstrom": [[4.677, 8.248, 15.821], [1.649, 5.803, 13.09], [5.498, 1.942, 7.976], [3.105, 4.665, 15.776], [1.541, -0.024, 14.465], [3.599, 7.513, 10.341], [2.458, 6.665, 9.6], [10.548, 4.692, 15.5], [8.62, 5.064, 6.877], [3.021, 6.167, 8.183], [10.396, 1.938, 10.336], [7.728, 5.9, 12.304], [4.9, 8.348, 10.76], [7.319, 7.56, 12.341], [10.168, 1.163, 12.799], [2.491, 1.271, 14.72], [4.56, 9.695, 11.53], [2.45, 4.68, 5.974], [6.457, 4.384, 8.206], [3.416, 8.642, 6.438], [3.221, 0.674, 7.616], [8.254, 5.752, 9.455], [1.993, 8.897, 7.234], [6.089, 3.212, 7.154], [8.016, 5.312, 15.153], [8.752, 9.887, 7.499], [2.376, 6.126, 6.668], [6.188, 8.374, 7.989], [5.011, 3.895, 6.151], [3.785, 1.642, 10.061], [1.066, 5.158, 11.712], [0.631, -0.178, 13.002], [9.232, 0.253, 6.199], [8.684, 6.216, 10.912], [9.303, 5.71, 15.986], [0.744, 7.982, 7.76], [3.233, 3.182, 7.969], [9.786, 8.64, 7.671], [1.108, 7.536, 9.3], [7.53, 5.58, 7.993], [8.826, 3.444, 6.778], [0.48, 1.343, 7.817], [0.002, 1.269, 6.257], [3.533, 9.895, 5.407], [2.107, 5.37, 10.521], [3.462, 3.5, 6.37], [7.404, 2.807, 6.307], [4.726, 8.61, 7.371], [8.807, 0.345, 8.818], [3.287, 2.171, 5.463], [5.739, 7.522, 11.916], [3.953, 1.818, 8.518], [10.118, 9.29, 13.746], [2.821, 0.724, 6.01], [0.85, 3.577, 12.227], [9.991, 2.781, 5.85], [5.72, 3.581, 14.841], [9.069, 2.975, 8.32], [7.654, 4.449, 18.523], [6.768, 6.92, 7.571], [9.789, 1.638, 8.877], [0.836, 6.633, 6.83], [10.086, 2.501, 11.808], [7.237, 9.408, 7.325], [4.834, 9.521, 14.858], [3.745, 1.168, 19.522], [7.195, 2.96, 17.983], [3.229, 7.18, 5.757], [1.272, 0.677, 5.496], [8.391, 7.816, 11.11], [7.394, 8.686, 13.461], [5.984, 8.531, 9.573], [9.63, 2.044, 17.5], [1.666, 2.585, 17.788], [8.991, 0.834, 19.704], [10.113, 4.283, 23.303], [2.056, 4.289, 23.342], [7.624, 2.541, 21.534], [2.439, 0.687, 18.025], [0.908, -0.966, 22.922], [6.652, 5.623, 17.702], [10.15, 2.533, 21.345], [2.057, 7.782, 23.342], [5.594, 8.489, 17.208], [4.857, 4.295, 23.284], [7.928, 0.943, 17.788], [3.488, 7.788, 21.807], [0.045, 2.443, 19.256], [1.714, 4.42, 14.487], [1.006, 4.285, 19.494], [4.859, 0.794, 23.285], [1.383, 6.018, 17.715], [10.15, 6.035, 21.346], [4.899, 6.04, 21.325], [9.037, 7.612, 19.537], [5.165, 6.777, 15.276], [8.741, 4.291, 21.83], [4.536, 3.377, 17.521], [8.74, 0.791, 21.829], [0.908, 6.036, 22.924], [7.626, 6.043, 21.534], [6.149, -0.957, 22.917], [4.858, 7.792, 23.281], [10.2, 9.449, 19.152], [0.909, 2.534, 22.924], [2.37, -0.965, 21.524], [4.898, 2.538, 21.329], [3.268, 1.081, 16.127], [9.062, 5.279, 17.598], [6.411, 4.404, 19.745], [6.15, 2.542, 22.917], [8.907, 4.271, 19.662], [1.026, 7.824, 19.435], [7.298, 4.293, 23.347], [3.522, -0.966, 18.152], [2.372, 2.538, 21.527], [10.113, 7.791, 23.301], [10.418, 6.024, 19.218], [6.195, 0.69, 18.893], [2.06, 0.784, 23.342], [6.382, 7.815, 19.509], [6.15, 6.042, 22.914], [3.782, 4.286, 19.72], [7.166, 0.582, 16.008], [2.559, 7.704, 18.095], [2.606, 4.359, 18.054], [8.685, -0.963, 17.795], [3.489, 0.787, 21.81], [7.3, 0.794, 23.352], [7.622, -0.956, 21.535], [5.312, 2.65, 19.214], [7.298, 7.794, 23.348], [3.488, 4.29, 21.809], [5.203, 9.41, 19.17], [2.369, 6.038, 21.522], [8.74, 7.793, 21.828], [3.813, 7.676, 19.723], [0.994, 0.643, 19.433], [3.975, 6.055, 17.773], [4.897, -0.959, 21.328], [10.118, 0.785, 23.298], [10.148, -0.969, 21.343], [5.284, 6.122, 19.329], [5.186, 4.993, 16.128], [8.272, 0.308, 14.12], [6.455, 0.888, 13.371], [7.61, 7.852, 17.93], [5.361, 1.38, 15.066], [0.859, 8.572, 15.459], [3.552, 1.513, 13.555], [1.644, 10.153, 11.844], [10.122, 2.714, 15.789], [8.682, 2.38, 14.644], [2.988, 8.029, 16.049], [7.581, 3.84, 13.664], [8.714, 3.252, 11.957], [5.632, 9.595, 13.117], [10.163, 5.761, 11.276], [1.379, 2.469, 14.841], [1.038, 9.482, 17.412], [3.299, 0.657, 11.56], [9.81, 7.227, 16.016]]}, "run_times": ["melt and quench of 2 cells with the learned potential PET-MAD, 64 runs (162 atoms): 2,270 to 4,951 s each on 4 vCPUs (AMD EPYC, Intel Xeon).", "r²SCAN relaxation, 128 runs (162 atoms): 87 to 965 s each on 16 vCPUs (AMD EPYC, Intel Xeon).", "HSE06 single point, 4 runs (162 atoms): 624 to 1,263 s each on 16 vCPUs (AMD EPYC, Intel Xeon)."]}